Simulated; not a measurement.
{"formula": "Rb2MnS2", "space_group": "Ibam", "property": "electric field gradients and quadrupole couplings", "method": {"name": "r²SCAN+rVV10", "program": "dft", "known_error": "In our tests on 74 crystals, none a known magnet or with a U, 83 quadrupole couplings lay typically 10% from the measured ones, but small ones can be far off, and in four salts with nearly degenerate d orbitals Fe's Mössbauer splittings were mostly 1.6 to 3 times too large."}, "notes": ["The gradients are for atoms at rest. Vzz is the tensor's principal value of largest size. A coupling is the size of eQVzz/h, for the isotope's tabulated quadrupole moment Q (Stone, IAEA, INDC(NDS)-0833, 2021).", "The gradients are those of the magnetic state, whose order, uneven filling of the orbitals or slight distortion can give a site a gradient or an asymmetry that the structure's symmetry forbids. Where it makes a site's atoms differ, the largest is given. An NQR line leaves out the hyperfine field of that order, which would split it.", "The remaining notes are on the crystal's structure and ground state.", "Without a U, the gap in r²SCAN+rVV10 of a compound with moments on an open d shell can be several times too narrow.", "r²SCAN+rVV10 can choose the wrong magnetic order, or give one to a crystal that really has none."], "values": {"sites": {"Rb": {"Vzz_1e21_V_per_m2": -2.98, "asymmetry": 0.18, "isotope": "87Rb", "quadrupole_coupling_size_MHz": 9.61, "highest_NQR_line_MHz": 4.83}, "Mn": {"Vzz_1e21_V_per_m2": -1.97, "asymmetry": 0.04, "Vzz_axis": "along c", "isotope": "55Mn", "quadrupole_coupling_size_MHz": 15.7, "highest_NQR_line_MHz": 4.71}, "S": {"Vzz_1e21_V_per_m2": -2.58, "asymmetry": 0.2, "isotope": "33S", "quadrupole_coupling_size_MHz": 4.33, "highest_NQR_line_MHz": 2.18}}}, "structure": {"cell": {"a": 7.072, "b": 13.127, "c": 6.184}, "sites": [["Rb", "8j", 0.1561, 0.3516, 0], ["Mn", "4a", 0, 0, 0.25], ["S", "8j", 0.1856, 0.0997, 0]], "relaxed_in": "r²SCAN+rVV10", "starting_structure": "a measured one from the Crystallography Open Database"}, "ground_state": {"method": "r²SCAN+rVV10", "program": "dft", "energy_above_hull_meV_per_atom": 0, "magnetic_order": "antiferromagnetic"}, "notes_on_the_results": {"notes": ["By Löwdin's projections, Mn's d orbitals hold 5.45 electrons, and dxy + dx²−y² − (dxz + dyz)/2 − dz² is −0.02, with z along the axis of Vzz. These counts move charge from anions to cations, so they compare only between sites with like neighbours, and to about 0.03 electron. A positive imbalance makes Vzz more positive, but uneven p orbitals, which aren't counted, often outweigh it."]}, "run_times": {"this_property": ["r²SCAN+rVV10 single point with electric field gradients (10 atoms, 128 k-points, spin-polarised): 22 s on 16 vCPUs (AMD EPYC).", "r²SCAN+rVV10 single point (10 atoms, 128 k-points, spin-polarised): 25 s on 16 vCPUs (AMD EPYC).", "Together these used 13 vCPU-minutes."]}}